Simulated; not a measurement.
{"material": "amorphous Si₅₂Sr₁₇Al₁₆Y₁₅ oxynitride with 7% N", "family": "silicate glasses and oxynitrides", "design": {"base": "Si", "second": "Al", "second_percent": 16, "third": "Sr", "third_percent": 17, "fourth": "Y", "fourth_percent": 15, "nitrogen": 7}, "nominal_atomic_percent": {"Al": 6.11, "N": 4.33, "O": 57.48, "Si": 19.86, "Sr": 6.49, "Y": 5.73}, "method": "One cell of this glass, which learned potentials quenched from the melt and DFT then relaxed. One cell's values scatter about the glass's. Springs kept the hot anions from pairing. So fast a quench leaves more disorder than a real glass has, and the composition may really crystallise or unmix. VASP then calculated the cells in r²SCAN+rVV10 at one k-point, without spin. A cell counts as relaxed if no force is over 0.15 eV/Å. A learned potential proposes how the ions follow a strain or a field, and directions in which it slides are pinned. That can leave one cell's modulus a fifth too high. The moduli are Voigt's averages, an upper bound. Neighbours are counted within 1.32 times the cation's usual distance to its three nearest anions, and their means are over the cations. The mean bond length averages each kind of bond's median. The formation energy is from the elements' crystals and molecules, whose runs had their own cutoff and k-meshes, with no correction. The electrons' responses are plain r²SCAN's. The spectrum is of independent electrons on a finer mesh, with the empty bands raised by HSE06's shift. Tauc's line is fitted where α is 30,000 to 200,000 per cm, and no gap is given where it ends well below the cells' lowest transitions. The index is at 633 nm, from ε∞ in a finite field, with that spectrum's dispersion.", "check_against_measurements": {"summary": "Against measurements on dense films and bulk glasses of oxides and oxynitrides, this method's mean error, and its root-mean-square error in a change, were: density 1% low and 5% (45 cases); Young's modulus 18% low and 21% (29 cases); index 1% high and 3% (34 cases); dielectric constant κ 3% low and 37% (76 cases); Tauc gap 13% low and 23% (31 cases, and 1 with no value). Over amorphous materials of all sorts, they were 1% high and 2% for 50 bond lengths, and 1% high and 13% for 53 coordination numbers. No formation energy or thermal conductivity was compared.", "properties": {"density": {"bar": "met", "least_change_taken_as_resolved": "12%"}, "Young's modulus": {"bar": "missed, with an error in a change of 21% (23% among films), against a bar of 11% and 64% for predicting no change", "least_change_taken_as_resolved": "26%"}, "refractive index": {"bar": "missed, with an error in a change of 4.1% among films, against a bar of 3.5% and 19% for predicting no change", "least_change_taken_as_resolved": "7%"}, "dielectric constant κ": {"bar": "missed, with an error in a change of 37% (45% among films), against a bar of 15% and 90% for predicting no change", "least_change_taken_as_resolved": "45%"}, "Tauc gap": {"bar": "missed, with an error in a change of 23%, against a bar of 9% and 39% for predicting no change", "least_change_taken_as_resolved": "26%"}, "mean bond length": {"bar": "missed, with an error in a change of 2.7% among films, against a bar of 2% and 22% for predicting no change", "least_change_taken_as_resolved": "4%"}, "mean coordination number": {"bar": "missed, with an error in a change of 13% (15% among films), against a bar of 10% and 69% for predicting no change", "least_change_taken_as_resolved": "17%"}}}, "atoms_in_the_cell": {"Al": 6, "N": 4, "O": 59, "Si": 20, "Sr": 7, "Y": 6}, "density_g_per_cm3": 3.436, "youngs_modulus_gpa": 75.333, "mean_coordination": 5.026, "mean_bond_length_angstrom": 2.076, "formation_energy_ev_per_atom": -3.106, "static_dielectric_constant": 9.399, "refractive_index": 1.684, "tauc_gap_ev": 5.333, "bulk_modulus_gpa": 44.73, "shear_modulus_gpa": 30.892, "electronic_dielectric_constant": 2.783, "hse06_gap_between_levels_at_gamma_ev": 4.619, "failures": [], "structure_from_the_learned_potential": {"cubic_cell_side_angstrom": 11.191, "positions_angstrom": {"Al": [[4.937, 8.958, 8.182], [9.424, 0.796, 6.45], [9.903, 6.75, 8.023], [9.303, 10.427, 3.721], [5.088, 10.775, 0.952], [3.067, 2.165, 8.616]], "N": [[10.8, 7.964, 7.005], [6.022, 6.87, 10.242], [0.047, 10.964, 6.509], [5.838, 7.553, 7.537]], "O": [[2.62, 6.077, 8.971], [6.19, 10.27, 8.084], [10.277, 2.122, 1.356], [8.913, 6.37, 3.077], [1.869, 2.596, 9.999], [9.797, 2.638, 6.491], [5.592, 3.413, 10.661], [6.024, 0.071, 5.001], [0.215, 6.736, 2.688], [11.131, 4.551, 5.141], [3.516, 3.814, 8.073], [4.789, 8.28, 4.808], [6.507, 5.109, 8.321], [5.87, 1.083, 0.489], [11.036, 6.624, 9.38], [7.638, 9.957, 3.45], [5.964, 9.384, 0.263], [4.063, 1.427, 9.813], [3.384, 10.962, 0.663], [6.929, 6.554, 4.65], [11.149, 1.394, 8.678], [1.598, 9.072, 2.091], [9.703, 5.085, 7.508], [2.296, 5.76, 6.571], [10.149, 9.261, 4.706], [9.797, 6.928, 0.601], [7.777, 1.16, 7.122], [2.236, 1.178, 7.498], [8.961, 10.058, 7.013], [3.411, 5.036, 0.424], [6.551, 1.497, 9.147], [10.271, 10.915, 2.368], [4.214, 7.581, 0.921], [2.868, 4.204, 4.116], [3.482, 10.655, 5.154], [10.473, 3.451, 10.221], [9.233, 0.21, 11.056], [1.93, 1.805, 3.061], [10.266, 4.57, 1.58], [0.9, 3.969, 8.134], [0.746, 0.387, 0.471], [9.2, 0.625, 4.731], [7.456, 4.247, 3.131], [5.327, 10.568, 2.645], [4.104, 2.715, 2.194], [10.786, 9.015, 10.533], [8.174, 3.481, 0.275], [5.232, 5.579, 2.314], [4.074, 1.981, 4.734], [3.56, 9.072, 7.11], [2.656, 6.56, 2.538], [4.98, 1.105, 7.013], [1.241, 7.284, 0.303], [8.325, 7.218, 8.678], [7.088, 1.468, 2.929], [8.616, 4.618, 5.252], [1.433, 10.152, 8.768], [4.067, 8.81, 9.745], [2.101, 8.277, 5.205]], "Si": [[10.361, 9.453, 6.351], [1.47, 7.516, 1.915], [3.915, 6.025, 1.548], [2.245, 4.893, 7.939], [7.922, 5.464, 4.049], [9.731, 3.411, 0.519], [0.952, 0.247, 7.856], [10.354, 0.491, 0.921], [6.398, 0.658, 7.74], [10.044, 6.126, 1.975], [5.514, 1.848, 10.328], [5.113, 8.128, 10.834], [4.571, 0.662, 5.476], [6.743, 6.714, 8.675], [9.94, 4.22, 6.163], [3.187, 2.731, 3.56], [6.568, 0.048, 3.434], [10.944, 7.451, 10.739], [3.529, 8.997, 5.465], [0.452, 2.841, 9.254]], "Sr": [[5.079, 5.774, 5.988], [6.073, 7.975, 2.723], [7.174, 8.81, 5.87], [1.21, 10.707, 3.933], [9.289, 2.631, 3.628], [8.523, 9.74, 9.633], [8.166, 3.409, 8.801]], "Y": [[4.566, 5.145, 9.794], [1.76, 9.76, 10.991], [1.691, 7.943, 7.738], [6.215, 3.285, 1.711], [1.525, 5.817, 4.55], [2.533, 1.741, 0.842]]}}, "structure_relaxed_by_dft": {"cubic_cell_side_angstrom": 11.153, "positions_angstrom": {"Al": [[4.879, 8.903, 8.131], [9.407, 0.767, 6.389], [9.857, 6.718, 7.992], [9.265, 10.347, 3.665], [5.047, 10.757, 0.988], [3.144, 2.121, 8.519]], "N": [[10.775, 7.922, 6.981], [6.01, 6.86, 10.203], [0.067, 10.9, 6.464], [5.749, 7.471, 7.503]], "O": [[2.606, 6.022, 8.988], [6.141, 10.2, 7.988], [10.226, 2.11, 1.4], [8.867, 6.365, 3.069], [1.937, 2.571, 9.916], [9.771, 2.611, 6.435], [5.625, 3.371, 10.591], [5.966, 0.094, 5.037], [0.205, 6.775, 2.689], [11.098, 4.565, 5.14], [3.532, 3.799, 8.005], [4.761, 8.269, 4.791], [6.496, 5.062, 8.316], [5.877, 1.07, 0.516], [10.999, 6.62, 9.346], [7.577, 9.911, 3.49], [5.884, 9.344, 0.316], [4.109, 1.38, 9.736], [3.36, 10.997, 0.683], [6.875, 6.541, 4.636], [11.136, 1.381, 8.629], [1.646, 9.074, 2.074], [9.671, 5.037, 7.527], [2.291, 5.782, 6.573], [10.13, 9.195, 4.649], [9.748, 6.906, 0.595], [7.747, 1.143, 7.037], [2.255, 1.153, 7.429], [8.938, 10.019, 6.942], [3.389, 4.911, 0.453], [6.608, 1.393, 9.138], [10.186, 10.786, 2.263], [4.155, 7.49, 0.882], [2.891, 4.259, 4.137], [3.431, 10.636, 5.158], [10.512, 3.423, 10.228], [9.203, 0.301, 10.932], [1.888, 1.88, 3.068], [10.288, 4.569, 1.609], [0.902, 3.949, 8.087], [0.743, 0.437, 0.455], [9.258, 0.6, 4.659], [7.432, 4.228, 3.143], [5.268, 10.552, 2.681], [4.106, 2.706, 2.234], [10.745, 9.009, 10.499], [8.183, 3.515, 0.285], [5.212, 5.546, 2.317], [4.013, 2.012, 4.779], [3.491, 9.003, 7.072], [2.632, 6.515, 2.527], [4.941, 1.146, 7.039], [1.233, 7.267, 0.305], [8.274, 7.226, 8.583], [7.061, 1.464, 2.964], [8.589, 4.642, 5.266], [1.433, 10.118, 8.74], [4.022, 8.781, 9.706], [2.06, 8.259, 5.087]], "Si": [[10.345, 9.395, 6.29], [1.481, 7.517, 1.913], [3.879, 5.95, 1.55], [2.25, 4.865, 7.911], [7.885, 5.458, 4.049], [9.739, 3.411, 0.547], [0.964, 0.234, 7.8], [10.306, 0.502, 0.882], [6.385, 0.632, 7.691], [10.013, 6.128, 1.983], [5.545, 1.799, 10.288], [5.07, 8.093, 10.795], [4.506, 0.683, 5.501], [6.702, 6.68, 8.631], [9.912, 4.203, 6.162], [3.165, 2.772, 3.584], [6.52, 0.051, 3.473], [10.902, 7.442, 10.71], [3.475, 8.966, 5.424], [0.497, 2.816, 9.216]], "Sr": [[5.008, 5.701, 5.928], [6.009, 7.949, 2.712], [7.137, 8.728, 5.883], [1.181, 10.71, 3.9], [9.258, 2.647, 3.65], [8.552, 9.754, 9.523], [8.153, 3.379, 8.829]], "Y": [[4.564, 5.103, 9.771], [1.775, 9.782, 10.955], [1.666, 7.891, 7.809], [6.209, 3.263, 1.716], [1.505, 5.868, 4.561], [2.519, 1.822, 0.853]]}}, "run_times": ["melt and quench on the learned potential PET-MAD-S 1.6 (with VASP's single points, to correct its pressure), 6 runs (97 to 102 atoms): 6,257 to 7,250 s each on 4 vCPUs (AMD EPYC).", "r²SCAN+rVV10 relaxation in VASP, 6 runs (97 to 102 atoms): 404 to 1,417 s each on 16 vCPUs (AMD EPYC, Intel Xeon).", "r²SCAN response to a field in VASP, 4 runs (100 to 102 atoms): 1,062 to 1,861 s each on 16 vCPUs (AMD EPYC, Intel Xeon).", "r²SCAN+rVV10 force constants in VASP, 4 runs (100 to 102 atoms): 650 to 785 s each on 16 vCPUs (AMD EPYC).", "r²SCAN+rVV10 elastic constants in VASP, 6 runs (97 to 102 atoms): 759 to 1,596 s each on 16 vCPUs (AMD EPYC, Intel Xeon).", "HSE06 levels in VASP, 4 runs (100 to 102 atoms): 195 to 264 s each on 16 vCPUs (AMD EPYC, Intel Xeon).", "r²SCAN optical spectrum in VASP, 4 runs (100 to 102 atoms): 510 to 1,736 s each on 16 vCPUs (AMD EPYC, Intel Xeon)."]}